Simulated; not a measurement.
{"formula": "Pu2Ir3Zn", "space_group": "R-3m", "property": "orbital make-up of the electronic states", "method": {"name": "r²SCAN, with Löwdin's projections of the states", "program": "our DFT code", "known_error": "In our tests on 61 crystals, our DFT code and VASP agreed within 0.05 eV on a centre and 1 point on a share nine times in ten, but another choice of orbitals often changes a share by 10 to 60% of itself, and typically moves a centre by 0.1 eV, or by 0.3 for an early metal's d and 0.7 for a metal's p."}, "notes": ["Our DFT code projects the states on free atoms' orbitals, made orthogonal by Löwdin's method, and our own script averages over energy, so counts and shares are approximate.", "A shell's centre is the mean energy of the middle 80% of its filled states, over all its element's atoms, and its marks are the means around their 10% and 90% points. Its count includes its share of the bonds, so a formally empty shell has one too.", "In our tests against measurement (in arXiv:1505.05245 and arXiv:2007.11150), r²SCAN put the d states of Zn and Cd 1.6 to 3.2 eV too high.", "Energies are from the Fermi level, and states are counted down to −12 eV, or −17 for Pu 6d and Zn 3d. A shell may have gaps between its marks, so its centre is a mean and needn't be a level. Weight in a distant band can pull a mark far out, and the centre too.", "In reality the 5f states of Pu are much changed by spin–orbit coupling and by correlation, which are left out, so their figures are only a rough guide.", "Densities of states are of both spins, and are converged to about 5%, except beside narrow peaks and in dips. Those at the Fermi level are averaged over about 0.1 eV, so beside a steep edge they take in its tail.", "The rest of the states lies in shells that aren't named, such as most elements' outer s, or in no orbital, as between the atoms. Most metals' empty p shells aren't projected on, so their neighbours' counts and shares take in part of that weight.", "The d shell of Pu is wide enough to take in part of the neighbours' states, so its weight in the filled states and at the Fermi level can be too high.", "These states are calculated without spin–orbit coupling, which would split Ir 5d.", "The remaining notes are on the crystal's structure and ground state.", "A partly filled 5f shell has several states in r²SCAN, and a calculation can end in one that is up to 0.1 eV per atom above the lowest, with another gap and another ranking of the magnetic orders. In our tests, r²SCAN's volumes for metals with moments on plutonium ran from 6% too small to 10% too large.", "The ground state's moments on plutonium are the spins alone, without the orbital moments that spin–orbit coupling brings. The real moments on plutonium, and their order, may be quite different, and in many such metals they vanish.", "DFT can miss strong correlation in the 5f bands of plutonium, so the real states at the Fermi level may be quite different.", "r²SCAN can give a metal moments that are too large, or that the real one lacks, and can choose the wrong order."], "caution": "The crystal's structure or ground state is in some doubt; see the notes after the results.", "values": {"filled_shells": {"Pu 6d": {"electrons_per_atom": 2.6, "centre_eV": -3.2, "lower_mark_eV": -6.0, "upper_mark_eV": -0.6}, "Pu 5f": {"electrons_per_atom": 5.3, "centre_eV": -1.31, "lower_mark_eV": -2.6, "upper_mark_eV": -0.3}, "Ir 5d": {"electrons_per_atom": 8.0, "centre_eV": -2.81, "lower_mark_eV": -4.9, "upper_mark_eV": -0.8}, "Zn 3d": {"electrons_per_atom": 9.9, "centre_eV": -7.33, "lower_mark_eV": -7.6, "upper_mark_eV": -6.5}}, "states_at_the_fermi_level_per_eV_per_atom": 1.24, "mean_states_per_eV_per_atom_in_ranges_from_the_fermi_level": {"−1.5 to 0 eV": 1.56, "−0.3 to 0 eV": 1.11, "0 to 0.3 eV": 1.52, "0 to 1.5 eV": 0.91}, "shares_at_the_fermi_level_percent": {"Pu 5f": 60, "Ir 5d": 22, "Pu 6d": 10, "the rest": 8}, "states_at_the_fermi_level_per_eV_per_atom_of_its_element": {"Pu 6d": 0.38, "Pu 5f": 2.23, "Ir 5d": 0.54, "Zn 3d": 0.027}}, "structure": {"cell": {"a": 5.514, "c": 12.155}, "sites": [["Pu", "6c", 0, 0, 0.3748], ["Ir", "9d", 0.5, 0, 0.5], ["Zn", "3a", 0, 0, 0]], "relaxed_in": "r²SCAN", "starting_structure": "a calculated one from the Alexandria database"}, "ground_state": {"method": "r²SCAN", "program": "our DFT code", "energy_above_hull_meV_per_atom": 2, "magnetic_order": "antiferromagnetic"}, "notes_on_the_results": {"notes": ["Within 1.5 eV of the Fermi level the density of states, per eV and atom and averaged over about 0.1 eV, is highest (2.21) at −1.20 eV. Within 1.5 eV of the Fermi level it is lowest (0.55) at +1.25 eV.", "The remaining notes are on the crystal's structure and ground state.", "In its magnetic order, a distortion strains the crystal by up to 0.4% and shifts atoms by up to 0.02 Å, which is averaged out in the structure that is given."]}, "run_times": {"this_property": ["Our DFT code, r²SCAN single point with density of states (12 atoms, 245 k-points, 1,404-point k-mesh for the density of states, spin-polarised): 2.3 min on 16 vCPUs (AMD EPYC)."]}}